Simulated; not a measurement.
{"formula": "PdS", "space_group": "P4_2/m", "property": "Seebeck coefficient against doping and temperature", "of": {"carriers": "holes"}, "method": {"name": "Boltzmann equation at a constant relaxation time, on HSE06's bands with spin–orbit coupling, as our own script fitted them to its levels and r²SCAN's", "program": "The DFT code and BoltzTraP2 26.3.1", "known_error": "In our tests on 16 doped crystals with gaps under 1 eV in r²SCAN, it missed 66 measured coefficients by 20 μV/K in the median, and nine in ten by under 70."}, "notes": ["BoltzTraP2 interpolated the bands from 199 k-points that symmetry leaves distinct, and misses further points near the edges by about 5 meV.", "Each mass is that of one parabolic band with as many holes and the same conductivity or Seebeck coefficient. Those are of the holes alone, and count the undoped crystal's own among them.", "The values without an axis are for grains of all orientations side by side.", "While one sign of carrier conducts, the coefficient depends on how the relaxation time changes with energy, and not on its length. The second set of values has scattering in proportion to the density of states, which in doped crystals missed measurements by more, nearly always falling short, and sometimes had the wrong sign.", "The highest power factor is sought among the dopings of 10¹⁷ to 10²¹ per cm³ that give the coefficient the carriers' own sign, and leave the Fermi level within 0.5 eV of the gap.", "Doping only moves the Fermi level in the static crystal's bands, which is crude at 10²¹ per cm³. Phonon drag and polarons are left out, and whether the crystal can be so doped or so heated isn't calculated."], "caution": "Some of these results are doubtful; see the notes after them.", "values": {"net_doping_per_cm3": [1e+18, 1e+19, 1e+20, 1e+21], "seebeck_coefficient_microvolt_per_K": {"300 K": [635, 437, 244, 85], "600 K": [717, 522, 325, 139], "900 K": [9, 538, 372, 179]}, "seebeck_coefficient_with_scattering_by_density_of_states_microvolt_per_K": {"300 K": [576, 378, 187, 46], "600 K": [614, 463, 267, 84], "900 K": [-503, 148, 311, 123]}, "seebeck_coefficient_by_axis_microvolt_per_K": {"a": {"300 K": [640, 442, 250, 98], "600 K": [731, 538, 342, 158], "900 K": [-121, 540, 391, 200]}, "c": {"300 K": [632, 434, 240, 74], "600 K": [706, 509, 311, 121], "900 K": [238, 535, 352, 157]}}, "conductivity_over_relaxation_time_1e18_per_ohm_m_s": {"300 K": [0.024, 0.24, 2.4, 21], "600 K": [0.02, 0.2, 1.9, 16], "900 K": [0.044, 0.15, 1.4, 12]}, "conductivity_over_relaxation_time_by_axis_1e18_per_ohm_m_s": {"a": {"300 K": [0.015, 0.15, 1.5, 14], "600 K": [0.013, 0.13, 1.3, 12], "900 K": [0.042, 0.11, 1.1, 9.5]}, "c": {"300 K": [0.042, 0.42, 4.2, 34], "600 K": [0.032, 0.32, 3.1, 25], "900 K": [0.048, 0.22, 2.1, 17]}}, "undoped_seebeck_coefficient_microvolt_per_K": {"600 K": -334, "900 K": -285}, "undoped_seebeck_coefficient_with_scattering_by_density_of_states_microvolt_per_K": {"600 K": -726, "900 K": -492}, "undoped_seebeck_coefficient_by_axis_microvolt_per_K": {"a": {"600 K": -488, "900 K": -364}, "c": {"600 K": -11, "900 K": -96}}, "undoped_conductivity_over_relaxation_time_1e18_per_ohm_m_s": {"600 K": 0.0018, "900 K": 0.054}, "undoped_conductivity_over_relaxation_time_by_axis_1e18_per_ohm_m_s": {"a": {"600 K": 0.0018, "900 K": 0.057}, "c": {"600 K": 0.0017, "900 K": 0.048}}, "undoped_carriers_of_each_sign_per_cm3": {"600 K": 2.4e+16, "900 K": 7.9e+17}, "fermi_level_below_the_valence_band_top_eV": {"300 K": [-0.13, -0.07, 0.0, 0.11], "600 K": [-0.31, -0.19, -0.07, 0.07], "900 K": [-0.5, -0.35, -0.17, 0.02]}, "conductivity_mass_in_electron_masses": {"300 K": [1.2, 1.2, 1.2, 1.3], "600 K": [1.4, 1.4, 1.5, 1.7], "900 K": [2.0, 2.0, 2.0, 2.3]}, "seebeck_mass_in_electron_masses": {"300 K": [3.0, 3.0, 3.0, 3.0], "600 K": [2.9, 2.9, 2.9, 2.8], "900 K": [2.8, 2.8, 2.8, 2.7]}, "highest_power_factor_over_relaxation_time_1e10_W_per_m_K2_s": {"300 K": 18, "600 K": 34, "900 K": 39}, "doping_at_that_power_factor_per_cm3": {"300 K": 4e+20, "600 K": 6e+20, "900 K": 9e+20}, "seebeck_coefficient_at_that_power_factor_microvolt_per_K": {"300 K": 142, "600 K": 174, "900 K": 189}, "gap_of_these_bands_eV": 0.87}, "structure": {"cell": {"a": 6.474, "c": 6.636}, "sites": [["Pd", "2c", 0, 0.5, 0], ["Pd", "2e", 0, 0, 0.25], ["Pd", "4j", 0.4681, 0.2573, 0], ["S", "8k", 0.193, 0.3079, 0.2287]], "relaxed_in": "r²SCAN", "starting_structure": "a measured one from the Crystallography Open Database"}, "ground_state": {"method": "r²SCAN", "program": "dft", "energy_above_hull_meV_per_atom": 0, "magnetic_order": "none"}, "notes_on_the_results": {"notes": ["The bands are r²SCAN's, corrected by a fit to HSE06's own levels at 60 k-points. Near the edges the fit misses a point that is left out of it by about 22 meV, on average.", "The bands have a gap of 0.87 eV, against a gap of 0.17 eV in r²SCAN with spin–orbit coupling.", "Within 0.3 eV of their top, the valence bands have maxima at X (2 valleys), at Z (one valley, shared by 2 bands, 0.05 eV lower) and at A (one valley, 0.30 eV lower). Near the valence band's top the fit misses one of HSE06's own levels by 83 meV, so a valley there may be only the fit's, and the holes' masses and coefficients may be well off. Valleys with a barrier of under 15 meV between them count as one.", "The undoped crystal's own electrons and holes change the coefficient by 10 μV/K or more up to 10¹⁹ per cm³ at 900 K, and the second set's often at heavier doping and lower temperature too. Those values hang on the gap, and on giving electrons and holes the same relaxation time.", "The undoped values hang on the gap, and the coefficient above all on the assumption that electrons and holes have the same relaxation time. At 600 K they hold only for a perfect crystal, since a real one's defects can outnumber so few carriers. At 300 K the gap is too wide for the sums to give them.", "The remaining notes are on the crystal's structure and ground state.", "In r²SCAN, a gap as narrow as this crystal's is often half the real one, or less."]}, "run_times": {"this_property": ["r²SCAN+SOC single point with band energies, 7 runs (16 atoms, 96 k-points): from 13 s (bands at 6 k-points) to 80 s (bands at 76 k-points) on 16 vCPUs (AMD EPYC), summing to 4.1 min.", "Gaussian-process model of a hybrid's correction to the bands, 5 runs: 1 to 3 s each on 4 vCPUs (AMD EPYC), summing to 11 s.", "HSE06+SOC single point with band energies, 9 runs (16 atoms, 3×3×3 k-mesh, bands at 6 k-points, light settings): 77 s to 1.7 min each on 32 vCPUs (AMD EPYC), summing to 14 min.", "BoltzTraP2, band interpolation and Boltzmann transport (16 atoms, 17 bands, 199 irreducible k-points): 5 s on 4 vCPUs (AMD EPYC).", "BoltzTraP2, band interpolation and search for valleys (16 atoms, 17 bands, 199 irreducible k-points): 3 s on 4 vCPUs (AMD EPYC).", "Together these used 8.3 vCPU-hours."]}}